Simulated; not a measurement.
{"formula": "KNaHfBr6", "space_group": "P-31c", "property": "orbital make-up of the electronic states", "method": {"name": "r²SCAN+rVV10, with Löwdin's projections of the states", "program": "our DFT code", "known_error": "In our tests on 61 crystals, our DFT code and VASP agreed within 0.05 eV on a centre and 1 point on a share nine times in ten, but another choice of orbitals often changes a share by 10 to 60% of itself, and typically moves a centre by 0.1 eV, or by 0.3 for an early metal's d and 0.7 for a metal's p."}, "notes": ["Our DFT code projects the states on free atoms' orbitals, made orthogonal by Löwdin's method, and our own script averages over energy, so counts and shares are approximate.", "A shell's centre is the mean energy of the middle 80% of its filled states, over all its element's atoms, and its marks are the means around their 10% and 90% points. Its count includes its share of the bonds, so a formally empty shell has one too.", "Energies are from the valence-band top, and states are counted down to −17 eV. A shell may have gaps between its marks, so its centre is a mean and needn't be a level. Weight in a distant band can pull a mark far out, and the centre too.", "The shares of the highest filled and the lowest empty state are means over any states that are degenerate with them. Those within 0.3 eV can differ, since a flatter band nearby can outweigh that state.", "The rest of the states lies in shells that aren't named, such as most elements' outer s, or in no orbital, as between the atoms. Most metals' empty p shells aren't projected on, so their neighbours' counts and shares take in part of that weight.", "These states are calculated without spin–orbit coupling, which would split Br 4p and Hf 5d.", "The remaining notes are on the crystal's structure and ground state.", "The gap of a halide in r²SCAN+rVV10 is typically 25 to 35% too narrow, by our tests.", "With spin–orbit coupling a gap in r²SCAN+rVV10 is usually too narrow, so it needn't be nearer the real one than the gap without."], "structure": {"cell": {"a": 7.251, "c": 13.263}, "sites": [["K", "2b", 0, 0, 0], ["Na", "2c", "1/3", "2/3", 0.25], ["Hf", "2d", "2/3", "1/3", 0.25], ["Br", "12i", 0.0315, 0.3837, 0.635]], "relaxed_in": "r²SCAN+rVV10", "starting_structure": "a calculated one from the Alexandria database"}, "values": {"filled_shells": {"K 3p": {"electrons_per_atom": 6.0, "centre_eV": -11.74, "lower_mark_eV": -11.8, "upper_mark_eV": -11.7}, "Hf 5d": {"electrons_per_atom": 2.5, "centre_eV": null, "lower_mark_eV": null, "upper_mark_eV": -1.6}, "Br 4p": {"electrons_per_atom": 5.5, "centre_eV": -1.21, "lower_mark_eV": -2.5, "upper_mark_eV": -0.2}}, "shares_within_0.3_eV_of_the_valence_band_top_percent": {"Br 4p": 99, "the rest": 1}, "shares_within_0.3_eV_of_the_conduction_band_bottom_percent": {"Hf 5d": 76, "Br 4p": 17, "the rest": 7}, "shares_of_the_highest_filled_state_percent": {"Br 4p": 99}, "shares_of_the_lowest_empty_state_percent": {"Hf 5d": 76, "Br 4p": 14, "the rest": 10}}, "ground_state": {"method": "r²SCAN+rVV10", "program": "our DFT code", "energy_above_hull_meV_per_atom": 28, "magnetic_order": "none"}, "notes_on_the_results": {"notes": ["Part of Hf 5d lies far down, among the s bands, which pull its lower mark down to −11.3 eV, and can pull its centre too, which comes out at −2.83 eV, so neither is given as a value.", "The highest energy at which K 3p holds most of the states is −11.71 eV, and the next band begins 8.30 eV above that."]}, "run_times": {"this_property": ["Our DFT code, r²SCAN+rVV10 single point with density of states (18 atoms, 48 k-points, 405-point k-mesh for the density of states): 31 s on 16 vCPUs (Intel Xeon)."]}}